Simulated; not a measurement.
{"formula": "Y3Rh7Pt2", "space_group": "R-3m", "property": "optical response and colour of a metal", "method": {"name": "r²SCAN", "program": "dft", "known_error": "In our tests on 21 metals, its reflectance near 633 nm missed the measured one by 4 percentage points in the median, but by 19 to 28 in copper, TiN and AuAl₂, and in an earlier test by 38 in VN."}, "notes": ["The spectrum is that of independent particles, without local fields or spin–orbit coupling. The free electrons' damping isn't calculated, but taken as 0.1 eV. The transitions between bands are smeared by 0.1 eV, and their lifetimes, which would smooth peaks and dips, are left out.", "A reflectance is a flat surface's at normal incidence, and the colour is that of its mirror reflection in daylight. They and ε are means over polarisations. The film is free-standing and has that mean ε, and the sunlight is AM1.5G. The sphere is far smaller than the wavelength, and a value for a range is a mean over photon energy.", "The lowest plasmon is taken as the first energy at which ε₁ rises through zero with an ε₂ under 2, or under 5 if that zero is sharp. The strongest peak of energy loss can lie far higher. Over 8 eV ε₁ often grazes zero, so the plasmon can be many eV wide, and another zero could have counted. Its energy hasn't been tested against measurement."], "structure": {"cell": {"a": 5.241, "c": 26.245}, "sites": [["Y", "3a", 0, 0, 0], ["Y", "6c", 0, 0, 0.1391], ["Rh", "3b", 0, 0, 0.5], ["Rh", "18h", 0.1658, 0.8342, 0.2495], ["Pt", "6c", 0, 0, 0.3332]], "relaxed_in": "r²SCAN", "starting_structure": "a guess, made by putting other elements into a known structure and scaling its cell"}, "values": {"unscreened_plasma_energy_of_free_electrons_eV": 3.52, "least_unscreened_plasma_energy_over_polarisations_eV": 3.37, "polarisation_of_plasmon_and_onset": "none, as they are those of the mean ε", "lowest_plasmon_eV": 9.67, "interband_onset_eV": null, "reflectance_percent": {"450 nm": 59, "550 nm": 63, "633 nm": 66, "650 nm": 66}, "permittivity_at_633_nm": {"ε1": -9.9, "ε2": 27}, "interband_ε2": {"0.5 eV": 87, "0.75 eV": 85, "1 eV": 72, "1.25 eV": 52, "1.5 eV": 37, "2 eV": 25, "3 eV": 17, "5 eV": 7.4}, "plasmonic_quality_−ε1/ε2_at_633_nm": 0.37, "colour_CIELAB": {"L*": 83, "a*": 1, "b*": 3, "C*": 3}, "sunlight_absorbed_by_an_opaque_piece_percent": 33, "daylight_through_a_10_nm_film_percent": 18, "width_of_hyperbolic_range_eV": 0.0, "absorption_of_a_small_sphere_in_water_um2_per_um3": {"400 to 700 nm": 13, "700 to 1350 nm": 3.3}, "mean_interband_ε2_from_800_to_2500_nm": 66}, "ground_state": {"method": "r²SCAN", "program": "dft", "energy_above_hull_meV_per_atom": 18, "magnetic_order": "none"}, "notes_on_the_results": {"notes": ["The free electrons' plasma energy is 3.52 eV (3.6 across c and 3.4 along c). The mean ε₁ first rises through zero at 0.53 eV, but with an ε₂ of 93 that is too damped to count as a plasmon. The lowest zero that is sharp, or has little loss, is the plasmon at 9.67 eV.", "The mean ε₂ of the transitions between bands is already over 1 at 0.3 eV, the lowest energy that is looked at, so no onset is given. A clear window, in which it stays under 1 just above the plasmon, is looked for only where the plasmon lies under 5 eV.", "At 633 nm, by axis, ε is −5.2 + 27i across c and −20 + 26i along c. Depending on the polarisation, it reflects 62% across c and 74% along c, a contrast of 12 points.", "The absorption of a small sphere of it in water has no strong, clear peak between 0.5 and 5 eV, but rises to 72 μm² per μm³ by 5 eV. The sphere's plasmon needs ε₁ near −3.5 and a small ε₂.", "From 0.72 eV to 0.95 eV, ε₁ is negative for one polarisation and positive for another. But to count as hyperbolic it has to be larger in size than ε₂ in both, and no such range is 0.05 eV wide. Within that stretch it comes nearest at 0.88 eV, where ε is −12 + 73i across c and 16 + 98i along c."]}, "run_times": {"this_property": ["r²SCAN single point with independent-particle optics (12 atoms, 338 k-points, 169-point k-mesh for the optics, 218 bands, k·p interpolation between the k-points): 2.9 min on 4 vCPUs (Intel Xeon)."]}}